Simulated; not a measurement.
{"material": "MgGa₂ on GaP(001)", "family": "metallic compounds on III–V and II–VI semiconductors", "design": {"semiconductor": "GaP", "face": "(001)", "contact": "MgGa2"}, "name": "MgGa₂ on GaP(001)", "semiconductor": "GaP", "semiconductor_face": "(001)", "contact": "MgGa2", "contact_structure": "relaxed from COD 1523559", "contact_space_group": "P6_3/mmc", "spin": "none, so any magnetic order is left out", "terminating_element": null, "segregated_element": null, "method": "Periodic cells of alternating semiconductor and contact, each with two interfaces and its own orientation of the contact, which takes the strain. The learned potential PET-MAD chose each cell's endings and arrangement. Our DFT code then relaxed all but the semiconductor's middle in r²SCAN (PAW, 480 eV). A barrier joins r²SCAN's Fermi level to the bulk's HSE06 band edges through the electrostatic potential in that middle, with spin–orbit coupling in the valence edge. It and the interface energy are means of the cell's two interfaces. The interface energy is against the bulk semiconductor and the strained contact, whose strain energy is the learned potential's, at the chemical potentials given, which are in the middle of any range that is left free, and against the pure element for any added atoms. That with no reservoir has each cell at the potentials that favour it least, of those that the two crystals allow. A relaxation has settled once its forces are under 0.12 eV/Å and the next step promises under 0.03 eV, or once they are under 0.35 eV/Å and two steps have gained under 0.03 eV.", "check_against_measurements": {"summary": "This method failed its comparison with measurements on such contacts. Against 47 published barriers of cleanly laid contacts on III–V crystals, nearly all pure metals and two on an antimony-covered face, it was 0.30 eV off (root mean square), and 0.19 eV too low on average. The difference between two contacts on one crystal was 0.22 eV off, which is worse than the 0.17 eV of predicting none, though the difference between two semiconductors under one metal did beat that. These compounds, the ordered alloys and interface energies are unchecked. So these values are this method's, and aren't known to be a real contact's.", "properties": {}}, "notes": ["every interface is clean and at 0 K; the search lets the outer 3 to 4 Å of each crystal mix, which for a reactive metal can take up most or all of the contact, as that may be only 11 Å thick", "the search is short and can miss the lowest arrangement, and the barriers have no image lowering or band bending", "the k-mesh is shifted to leave out the zone's centre, so states at a band's very edge aren't sampled; a negative barrier means that the Fermi level lies in the band, and its size is rough", "VASP supplied the band edges' small steps from the k-mesh to the true extrema, and the spin–orbit shift"], "electron_barrier_eV": 1.12, "hole_barrier_eV": 1.11, "hse06_band_gap_eV": 2.23, "interface_energy_J_per_m2": 0.58, "interface_energy_with_no_reservoir_J_per_m2": 0.73, "values_are": "means over the cells", "cells_without_a_result": 0, "barrier_standard_error_eV": 0.19, "barrier_standard_error_is": "from these cells' scatter", "chemical_potentials_against_the_elements_eV": {"Ga": -0.11, "P": -0.94, "Mg": -0.22}, "cells": [{"contact_face": "(0001)", "contact_strains_percent": [4.0, 2.9], "area_angstrom2": 118.8, "formula": "Ga117Mg29P79", "electron_barrier_eV": 1.31, "hole_barrier_eV": 0.93, "interface_energy_J_per_m2": 0.52, "rough_electron_barriers_at_the_semiconductors_upper_and_lower_faces_from_the_field_in_its_middle_eV": [1.2, 1.41], "k_mesh": [4, 2, 1], "largest_force_eV_per_angstrom": 0.054, "relaxation_settled": true, "thickest_mixed_layer_angstrom": 1.2, "contact_atoms": 74, "contact_atoms_over_3.6_angstrom_from_the_semiconductors": 52, "structure_from_the_learned_potential": {"lattice_angstrom": [[-7.707, 0.0, 0.0], [-3.854, -15.415, 0.0], [-1.965, -2.309, 38.482]], "species": ["Ga", "Ga", "Ga", "Ga", "Ga", "Ga", "Ga", "Ga", "Ga", "Ga", "Ga", "Ga", "Ga", "Ga", "Mg", "Mg", "Mg", "Mg", "Mg", "Mg", "Mg", "P", "P", "P", "P", "P", "P", "P", "Mg", "Ga", "Ga", "Ga", "Ga", "Ga", "Ga", "Ga", "Ga", "P", "P", "P", "P", "P", "P", "P", "P", "Ga", "Ga", "Ga", "Ga", "Ga", "Ga", "Ga", "Ga", "P", "P", "P", "P", "P", "P", "P", "P", "Ga", "Ga", "Ga", "Ga", "Ga", "Ga", "Ga", "Ga", "P", "P", "P", "P", "P", "P", "P", "P", "Ga", "Ga", "Ga", "Ga", "Ga", "Ga", "Ga", "Ga", "P", "P", "P", "P", "P", "P", "P", "P", "Ga", "Ga", "Ga", "Ga", "Ga", "Ga", "Ga", "Ga", "P", "P", "P", "P", "P", "P", "P", "P", "Ga", "Ga", "Ga", "Ga", "Ga", "Ga", "Ga", "Ga", "P", "P", "P", "P", "P", "P", "P", "P", "Ga", "Ga", "Ga", "Ga", "Ga", "Ga", "Ga", "Ga", "P", "P", "P", "P", "P", "P", "P", "P", "Ga", "Ga", "Ga", "Ga", "Ga", "Ga", "Ga", "Ga", "P", "P", "P", "P", "P", "P", "P", "P", "Ga", "Ga", "Ga", "Ga", "Ga", "Ga", "Ga", "Ga", "P", "P", "P", "P", "P", "P", "P", "P", "Mg", "Mg", "Mg", "Ga", "Mg", "Mg", "Mg", "Ga", "Ga", "Mg", "Ga", "Ga", "Ga", "Ga", "Ga", "Ga", "Ga", "Ga", "Ga", "Ga", "Ga", "Ga", "Ga", "Ga", "Mg", "Mg", "Mg", "Mg", "Mg", "Mg", "Mg", "Ga", "Ga", "Ga", "Ga", "Ga", "Ga", "Ga", "Ga", "Ga", "Ga", "Ga", "Ga", "Ga", "Ga", "Mg", "Mg", "Mg", "Mg", "Mg", "Mg", "Mg"], "cartesian_positions_angstrom": [[-3.345, -9.029, -16.76], [-3.368, -13.351, -16.571], [-3.319, -4.599, -16.764], [-3.347, -0.107, -16.63], [-7.386, -2.157, -16.629], [-7.308, -6.776, -16.555], [-7.318, -11.051, -16.38], [-8.488, -13.349, -16.278], [-4.691, -11.204, -16.056], [-4.653, -2.387, -16.637], [-0.729, -4.446, -16.296], [-8.662, -8.84, -15.67], [-4.547, -6.844, -16.212], [-0.924, 0.151, -15.658], [-3.837, -9.092, -14.105], [-2.328, -2.014, -14.6], [-6.14, -5.848, -14.205], [-2.296, -5.95, -14.38], [-6.059, -1.685, -14.298], [-9.765, -12.702, -13.886], [-6.726, -10.314, -13.619], [-4.306, -11.51, -13.569], [-1.926, -3.883, -13.041], [-5.784, -3.769, -12.988], [-9.608, -15.057, -12.988], [-5.822, -7.965, -12.908], [-9.568, -8.0, -13.039], [-5.701, -15.337, -13.096], [-5.901, -12.979, -12.304], [-8.27, -11.538, -11.636], [-3.846, -3.855, -11.664], [-7.721, -3.832, -11.654], [-3.869, -0.036, -11.668], [-11.512, -15.423, -11.642], [-7.749, -7.792, -11.508], [-3.843, -7.74, -11.531], [-3.116, -11.465, -11.412], [-7.729, -5.783, -10.265], [-7.704, -1.92, -10.251], [-3.838, -1.934, -10.269], [-7.692, -13.483, -10.254], [-3.848, -5.771, -10.254], [-7.757, -9.712, -10.168], [-3.889, -13.459, -10.252], [-3.803, -9.626, -10.132], [-1.92, -1.905, -8.894], [-1.927, -5.769, -8.877], [-5.773, -1.939, -8.903], [-5.792, -5.798, -8.9], [-5.79, -9.684, -8.854], [-5.79, -13.451, -8.821], [-9.622, -9.59, -8.747], [-9.646, -13.517, -8.855], [-5.785, -7.722, -7.519], [-1.926, -3.835, -7.516], [-1.929, 0.006, -7.504], [-5.778, -3.866, -7.524], [-5.78, -0.025, -7.505], [-9.631, -11.58, -7.484], [-1.92, -7.658, -7.45], [-5.781, -11.561, -7.451], [-3.852, 0.002, -6.135], [-7.714, -11.565, -6.114], [-7.691, -7.7, -6.124], [-0.002, 0.001, -6.136], [-3.843, -11.566, -6.116], [-3.866, -7.703, -6.13], [-3.853, -3.854, -6.147], [-7.703, -3.852, -6.148], [-7.708, -13.488, -4.769], [-7.708, -9.634, -4.769], [-7.708, -5.781, -4.769], [-3.854, -13.488, -4.769], [-3.854, -9.634, -4.769], [-3.854, -5.781, -4.769], [-3.854, -1.927, -4.769], [-7.708, -1.927, -4.769], [-1.927, -1.927, -3.406], [-5.781, -13.488, -3.406], [-5.781, -9.634, -3.406], [-5.781, -1.927, -3.406], [-9.634, -13.488, -3.406], [-9.634, -9.634, -3.406], [-1.927, -5.781, -3.406], [-5.781, -5.781, -3.406], [-1.927, 0.0, -2.044], [-5.781, -11.561, -2.044], [-5.781, -7.708, -2.044], [-5.781, 0.0, -2.044], [-9.634, -11.561, -2.044], [-1.927, -7.708, -2.044], [-1.927, -3.854, -2.044], [-5.781, -3.854, -2.044], [-7.708, -3.854, -0.681], [-3.854, -15.415, -0.681], [-3.854, -11.561, -0.681], [-3.854, -3.854, -0.681], [-7.708, -15.415, -0.681], [-7.708, -11.561, -0.681], [-7.708, -7.708, -0.681], [-3.854, -7.708, -0.681], [-7.708, -1.927, 0.681], [-3.854, -13.488, 0.681], [-3.854, -9.634, 0.681], [-3.854, -1.927, 0.681], [-7.708, -13.488, 0.681], [-7.708, -9.634, 0.681], [-7.708, -5.781, 0.681], [-3.854, -5.781, 0.681], [-5.781, -5.781, 2.044], [-5.781, -1.927, 2.044], [-9.634, -13.488, 2.044], [-1.927, -5.781, 2.044], [-1.927, -1.927, 2.044], [-5.781, -13.488, 2.044], [-5.781, -9.634, 2.044], [-9.634, -9.634, 2.044], [-5.781, -3.854, 3.406], [-5.781, 0.0, 3.406], [-9.634, -11.561, 3.406], [-1.927, -3.854, 3.406], [-1.927, 0.0, 3.406], [-5.781, -11.561, 3.406], [-5.781, -7.708, 3.406], [-9.634, -7.708, 3.406], [-3.854, -7.708, 4.769], [-3.854, -3.854, 4.769], [-7.708, -15.415, 4.769], [-7.708, -7.708, 4.769], [-7.708, -3.854, 4.769], [-3.854, -15.415, 4.769], [-3.854, -11.561, 4.769], [-7.708, -11.561, 4.769], [-3.852, -5.774, 6.149], [-3.855, -1.93, 6.142], [-7.704, -13.496, 6.127], [-7.711, -5.774, 6.156], [-7.713, -1.93, 6.133], [-3.85, -13.497, 6.116], [-3.852, -9.632, 6.111], [-7.716, -9.631, 6.13], [-5.768, -13.51, 7.468], [-5.79, -1.952, 7.493], [-9.637, -13.493, 7.47], [-1.924, -1.936, 7.501], [-5.772, -9.613, 7.463], [-9.651, -9.602, 7.484], [-5.776, -5.774, 7.524], [-1.932, -5.781, 7.532], [-5.752, -11.57, 8.776], [-9.639, -11.56, 8.81], [-9.666, -7.712, 8.891], [-5.794, -0.01, 8.834], [-1.917, -0.01, 8.865], [-5.779, -7.72, 8.858], [-5.781, -3.836, 8.911], [-1.923, -3.83, 8.914], [-7.689, -11.552, 10.096], [-3.88, 0.013, 10.181], [-7.706, -7.771, 10.209], [-3.841, -11.552, 10.166], [0.024, -0.016, 10.232], [-3.89, -7.7, 10.281], [-3.838, -3.761, 10.284], [-7.713, -3.843, 10.299], [-7.634, -9.721, 11.591], [-3.894, -9.677, 11.657], [-7.786, -5.872, 11.607], [-7.701, -13.444, 11.562], [-3.913, -5.71, 11.685], [-3.876, -13.477, 11.664], [-3.84, -1.771, 11.79], [-7.662, -1.886, 11.767], [-9.72, -15.74, 13.134], [-1.883, -2.524, 13.273], [-5.799, -11.775, 12.418], [-9.604, -10.198, 12.814], [-2.002, 0.525, 12.687], [-5.801, -8.989, 13.268], [-1.985, -6.344, 13.177], [-9.606, -12.743, 12.851], [-5.883, -6.093, 12.92], [-5.7, -3.272, 12.732], [-5.46, -6.944, 15.241], [-9.369, -9.019, 15.014], [-9.383, -13.583, 15.194], [-6.714, -4.589, 15.07], [-2.89, -2.443, 15.934], [-6.847, -0.31, 15.928], [-6.915, -9.078, 15.888], [-2.868, -6.836, 15.819], [-6.792, -13.49, 15.65], [-10.679, -11.283, 15.724], [-5.544, -11.256, 15.106], [-1.642, -4.56, 15.247], [-1.618, -0.295, 15.214], [-5.423, -2.386, 15.409], [-7.856, -6.577, 16.949], [-4.429, -4.678, 17.008], [-7.876, -2.725, 17.099], [-8.106, -11.363, 16.939], [-4.222, -9.085, 16.939], [-4.189, -0.191, 17.031], [-4.277, -13.45, 16.961], [-6.623, -4.683, 19.043], [-2.793, -2.42, 18.525], [-6.7, -0.161, 18.606], [-6.771, -9.142, 18.481], [-2.751, -6.853, 18.444], [-6.751, -13.503, 18.507], [-10.575, -11.263, 18.482], [-1.527, -4.617, 19.145], [-5.34, -2.36, 19.09], [-1.555, -0.238, 19.195], [-9.295, -9.093, 19.204], [-5.331, -6.981, 18.996], [-9.243, -13.361, 19.305], [-5.417, -11.348, 19.069], [-7.924, -6.965, 20.493], [-4.029, -4.635, 20.362], [-7.902, -2.353, 20.518], [-7.9, -11.21, 20.579], [-4.108, -9.16, 20.416], [-4.057, -0.169, 20.614], [-4.056, -13.487, 20.539]]}, "structure_relaxed_in_r2scan": {"lattice_angstrom": [[-7.707, 0.0, 0.0], [-3.854, -15.415, 0.0], [-1.928, -2.358, 38.48]], "species": ["Ga", "Ga", "Ga", "Ga", "Ga", "Ga", "Ga", "Ga", "Ga", "Ga", "Ga", "Ga", "Ga", "Ga", "Mg", "Mg", "Mg", "Mg", "Mg", "Mg", "Mg", "P", "P", "P", "P", "P", "P", "P", "Mg", "Ga", "Ga", "Ga", "Ga", "Ga", "Ga", "Ga", "Ga", "P", "P", "P", "P", "P", "P", "P", "P", "Ga", "Ga", "Ga", "Ga", "Ga", "Ga", "Ga", "Ga", "P", "P", "P", "P", "P", "P", "P", "P", "Ga", "Ga", "Ga", "Ga", "Ga", "Ga", "Ga", "Ga", "P", "P", "P", "P", "P", "P", "P", "P", "Ga", "Ga", "Ga", "Ga", "Ga", "Ga", "Ga", "Ga", "P", "P", "P", "P", "P", "P", "P", "P", "Ga", "Ga", "Ga", "Ga", "Ga", "Ga", "Ga", "Ga", "P", "P", "P", "P", "P", "P", "P", "P", "Ga", "Ga", "Ga", "Ga", "Ga", "Ga", "Ga", "Ga", "P", "P", "P", "P", "P", "P", "P", "P", "Ga", "Ga", "Ga", "Ga", "Ga", "Ga", "Ga", "Ga", "P", "P", "P", "P", "P", "P", "P", "P", "Ga", "Ga", "Ga", "Ga", "Ga", "Ga", "Ga", "Ga", "P", "P", "P", "P", "P", "P", "P", "P", "Ga", "Ga", "Ga", "Ga", "Ga", "Ga", "Ga", "Ga", "P", "P", "P", "P", "P", "P", "P", "P", "Mg", "Mg", "Mg", "Ga", "Mg", "Mg", "Mg", "Ga", "Ga", "Mg", "Ga", "Ga", "Ga", "Ga", "Ga", "Ga", "Ga", "Ga", "Ga", "Ga", "Ga", "Ga", "Ga", "Ga", "Mg", "Mg", "Mg", "Mg", "Mg", "Mg", "Mg", "Ga", "Ga", "Ga", "Ga", "Ga", "Ga", "Ga", "Ga", "Ga", "Ga", "Ga", "Ga", "Ga", "Ga", "Mg", "Mg", "Mg", "Mg", "Mg", "Mg", "Mg"], "cartesian_positions_angstrom": [[-3.418, -8.982, -16.741], [-3.413, -13.32, -16.584], [-3.343, -4.581, -16.675], [-3.36, -0.083, -16.616], [-7.372, -2.182, -16.648], [-7.296, -6.773, -16.558], [-7.309, -11.053, -16.412], [-8.529, -13.321, -16.29], [-4.71, -11.185, -16.03], [-4.652, -2.354, -16.65], [-0.75, -4.47, -16.32], [-8.688, -8.856, -15.802], [-4.627, -6.817, -16.304], [-0.94, 0.15, -15.691], [-3.8, -9.13, -14.076], [-2.315, -2.03, -14.611], [-6.182, -5.844, -14.205], [-2.273, -5.95, -14.384], [-6.072, -1.697, -14.309], [-9.768, -12.714, -13.858], [-6.725, -10.301, -13.634], [-4.312, -11.521, -13.558], [-1.911, -3.89, -13.033], [-5.778, -3.772, -12.99], [-9.605, -15.077, -12.992], [-5.8, -7.956, -12.922], [-9.55, -7.999, -13.037], [-5.696, -15.346, -13.106], [-5.905, -12.997, -12.32], [-8.275, -11.534, -11.635], [-3.84, -3.857, -11.673], [-7.705, -3.829, -11.655], [-3.854, -0.04, -11.682], [-11.508, -15.418, -11.647], [-7.725, -7.783, -11.515], [-3.819, -7.747, -11.535], [-3.123, -11.476, -11.409], [-7.717, -5.779, -10.266], [-7.698, -1.916, -10.252], [-3.834, -1.935, -10.272], [-7.694, -13.487, -10.258], [-3.842, -5.774, -10.26], [-7.748, -9.704, -10.171], [-3.873, -13.466, -10.243], [-3.805, -9.629, -10.131], [-1.918, -1.908, -8.9], [-1.922, -5.772, -8.883], [-5.767, -1.94, -8.907], [-5.785, -5.798, -8.903], [-5.79, -9.678, -8.856], [-5.787, -13.456, -8.838], [-9.618, -9.592, -8.755], [-9.637, -13.528, -8.854], [-5.784, -7.718, -7.519], [-1.923, -3.838, -7.52], [-1.928, 0.006, -7.51], [-5.774, -3.866, -7.524], [-5.779, -0.032, -7.497], [-9.629, -11.584, -7.487], [-1.921, -7.66, -7.452], [-5.78, -11.562, -7.46], [-3.85, -0.0, -6.137], [-7.713, -11.566, -6.119], [-7.692, -7.701, -6.127], [-0.004, -0.001, -6.139], [-3.843, -11.567, -6.122], [-3.867, -7.703, -6.133], [-3.85, -3.855, -6.15], [-7.703, -3.854, -6.152], [-7.708, -13.488, -4.769], [-7.708, -9.634, -4.769], [-7.708, -5.781, -4.769], [-3.854, -13.488, -4.769], [-3.854, -9.634, -4.769], [-3.854, -5.781, -4.769], [-3.854, -1.927, -4.769], [-7.708, -1.927, -4.769], [-1.927, -1.927, -3.406], [-5.781, -13.488, -3.406], [-5.781, -9.634, -3.406], [-5.781, -1.927, -3.406], [-9.634, -13.488, -3.406], [-9.634, -9.634, -3.406], [-1.927, -5.781, -3.406], [-5.781, -5.781, -3.406], [-1.927, 0.0, -2.044], [-5.781, -11.561, -2.044], [-5.781, -7.708, -2.044], [-5.781, 0.0, -2.044], [-9.634, -11.561, -2.044], [-1.927, -7.708, -2.044], [-1.927, -3.854, -2.044], [-5.781, -3.854, -2.044], [-7.708, -3.854, -0.681], [-3.854, -15.415, -0.681], [-3.854, -11.561, -0.681], [-3.854, -3.854, -0.681], [-7.708, -15.415, -0.681], [-7.708, -11.561, -0.681], [-7.708, -7.708, -0.681], [-3.854, -7.708, -0.681], [-7.708, -1.927, 0.681], [-3.854, -13.488, 0.681], [-3.854, -9.634, 0.681], [-3.854, -1.927, 0.681], [-7.708, -13.488, 0.681], [-7.708, -9.634, 0.681], [-7.708, -5.781, 0.681], [-3.854, -5.781, 0.681], [-5.781, -5.781, 2.044], [-5.781, -1.927, 2.044], [-9.634, -13.488, 2.044], [-1.927, -5.781, 2.044], [-1.927, -1.927, 2.044], [-5.781, -13.488, 2.044], [-5.781, -9.634, 2.044], [-9.634, -9.634, 2.044], [-5.781, -3.854, 3.406], [-5.781, 0.0, 3.406], [-9.634, -11.561, 3.406], [-1.927, -3.854, 3.406], [-1.927, 0.0, 3.406], [-5.781, -11.561, 3.406], [-5.781, -7.708, 3.406], [-9.634, -7.708, 3.406], [-3.854, -7.708, 4.769], [-3.854, -3.854, 4.769], [-7.708, -15.415, 4.769], [-7.708, -7.708, 4.769], [-7.708, -3.854, 4.769], [-3.854, -15.415, 4.769], [-3.854, -11.561, 4.769], [-7.708, -11.561, 4.769], [-3.855, -5.776, 6.15], [-3.856, -1.93, 6.143], [-7.707, -13.494, 6.131], [-7.711, -5.775, 6.156], [-7.712, -1.93, 6.135], [-3.85, -13.494, 6.121], [-3.853, -9.632, 6.114], [-7.717, -9.63, 6.131], [-5.772, -13.51, 7.475], [-5.79, -1.952, 7.503], [-9.639, -13.494, 7.482], [-1.926, -1.937, 7.505], [-5.775, -9.612, 7.464], [-9.651, -9.607, 7.488], [-5.779, -5.778, 7.528], [-1.934, -5.78, 7.534], [-5.757, -11.564, 8.782], [-9.641, -11.556, 8.825], [-9.665, -7.716, 8.89], [-5.792, -0.008, 8.849], [-1.918, -0.006, 8.867], [-5.784, -7.726, 8.862], [-5.787, -3.845, 8.911], [-1.93, -3.834, 8.913], [-7.688, -11.549, 10.114], [-3.873, 0.004, 10.195], [-7.712, -7.765, 10.222], [-3.852, -11.548, 10.173], [0.017, -0.021, 10.236], [-3.892, -7.702, 10.28], [-3.848, -3.773, 10.289], [-7.721, -3.849, 10.3], [-7.644, -9.714, 11.614], [-3.907, -9.674, 11.66], [-7.787, -5.864, 11.61], [-7.691, -13.45, 11.568], [-3.922, -5.728, 11.665], [-3.872, -13.476, 11.65], [-3.855, -1.789, 11.772], [-7.672, -1.889, 11.748], [-9.728, -15.77, 13.13], [-1.893, -2.478, 13.274], [-5.794, -11.763, 12.431], [-9.623, -10.23, 12.829], [-1.985, 0.554, 12.698], [-5.805, -8.958, 13.274], [-1.998, -6.263, 13.167], [-9.606, -12.796, 12.859], [-5.882, -6.087, 12.94], [-5.727, -3.273, 12.735], [-5.46, -6.927, 15.283], [-9.369, -9.041, 15.068], [-9.39, -13.573, 15.224], [-6.705, -4.598, 15.132], [-2.899, -2.436, 15.892], [-6.864, -0.323, 15.867], [-6.917, -9.061, 15.877], [-2.878, -6.851, 15.76], [-6.819, -13.487, 15.675], [-10.707, -11.294, 15.72], [-5.535, -11.256, 15.146], [-1.608, -4.553, 15.282], [-1.636, -0.28, 15.226], [-5.429, -2.393, 15.409], [-7.833, -6.54, 17.043], [-4.434, -4.673, 17.055], [-7.842, -2.732, 17.151], [-8.126, -11.355, 16.973], [-4.207, -9.086, 17.013], [-4.205, -0.206, 17.092], [-4.268, -13.474, 17.007], [-6.609, -4.655, 19.07], [-2.751, -2.413, 18.471], [-6.73, -0.221, 18.592], [-6.756, -9.129, 18.464], [-2.76, -6.813, 18.378], [-6.741, -13.496, 18.468], [-10.587, -11.258, 18.472], [-1.5, -4.608, 19.16], [-5.265, -2.359, 19.102], [-1.544, -0.214, 19.252], [-9.272, -9.054, 19.196], [-5.283, -6.976, 19.091], [-9.227, -13.421, 19.296], [-5.414, -11.333, 19.117], [-7.9, -6.937, 20.452], [-3.994, -4.641, 20.338], [-7.901, -2.371, 20.479], [-7.941, -11.251, 20.493], [-4.067, -9.172, 20.395], [-4.04, -0.192, 20.577], [-4.059, -13.466, 20.496]]}}, {"contact_face": "(10-10)", "contact_strains_percent": [6.4, -6.1], "area_angstrom2": 59.4, "formula": "Ga54Mg17P30", "electron_barrier_eV": 0.93, "hole_barrier_eV": 1.3, "interface_energy_J_per_m2": 0.64, "rough_electron_barriers_at_the_semiconductors_upper_and_lower_faces_from_the_field_in_its_middle_eV": [1.21, 0.65], "depth_of_the_deepest_atom_whose_bonding_differs_from_the_bulks_angstrom": 4.1, "k_mesh": [4, 4, 1], "largest_force_eV_per_angstrom": 0.088, "relaxation_settled": true, "thickest_mixed_layer_angstrom": 1.1, "contact_atoms": 41, "contact_atoms_over_3.6_angstrom_from_the_semiconductors": 26, "structure_from_the_learned_potential": {"lattice_angstrom": [[-7.707, 0.0, 0.0], [-3.854, -7.707, 0.0], [-0.216, -3.208, 33.718]], "species": ["Ga", "Ga", "Ga", "Ga", "Ga", "Ga", "Mg", "Mg", "Mg", "Ga", "Ga", "Mg", "P", "P", "Mg", "Ga", "Ga", "Ga", "Ga", "P", "P", "P", "P", "Ga", "Ga", "Ga", "Ga", "P", "P", "P", "P", "Ga", "Ga", "Ga", "Ga", "P", "P", "P", "P", "Ga", "Ga", "Ga", "Ga", "P", "P", "P", "P", "Ga", "Ga", "Ga", "Ga", "P", "P", "P", "P", "Ga", "Ga", "Ga", "Ga", "P", "P", "P", "P", "Ga", "Ga", "Ga", "Ga", "P", "P", "P", "P", "Ga", "Ga", "Mg", "Mg", "Mg", "Mg", "Ga", "Ga", "Ga", "Ga", "Ga", "Ga", "Ga", "Ga", "Mg", "Mg", "Mg", "Mg", "Ga", "Ga", "Ga", "Ga", "Ga", "Ga", "Ga", "Ga", "Mg", "Mg", "Mg", "Mg"], "cartesian_positions_angstrom": [[-7.708, -2.038, -14.186], [-2.273, -3.47, -13.986], [-4.424, -0.361, -13.905], [-6.268, -6.316, -13.536], [-9.106, -5.764, -13.182], [-4.014, -3.667, -12.047], [-1.99, -1.323, -12.226], [-6.772, -0.449, -12.155], [-7.009, -3.881, -12.12], [-10.285, -5.684, -11.006], [-5.081, -6.108, -11.204], [-7.823, -6.99, -11.056], [-7.723, -2.101, -10.386], [-3.85, -1.818, -10.296], [-3.886, -4.244, -9.25], [-5.894, -1.822, -8.922], [-6.431, -5.81, -8.921], [-9.077, -5.782, -8.803], [-1.848, -1.874, -8.896], [-5.81, -3.84, -7.567], [-9.637, -7.676, -7.489], [-9.612, -3.827, -7.498], [-5.791, -7.663, -7.54], [-7.723, 0.024, -6.145], [-3.845, -0.025, -6.135], [-7.706, -3.845, -6.079], [-3.863, -3.86, -6.093], [-3.854, -5.781, -4.769], [-7.708, -5.781, -4.769], [-7.708, -1.927, -4.769], [-3.854, -1.927, -4.769], [-5.781, -1.927, -3.406], [-1.927, -1.927, -3.406], [-5.781, -5.781, -3.406], [-9.634, -5.781, -3.406], [-5.781, 0.0, -2.044], [-1.927, 0.0, -2.044], [-5.781, -3.854, -2.044], [-1.927, -3.854, -2.044], [-3.854, -3.854, -0.681], [-7.708, -3.854, -0.681], [-7.708, 0.0, -0.681], [-3.854, 0.0, -0.681], [-3.854, -1.927, 0.681], [-7.708, -1.927, 0.681], [-3.854, -5.781, 0.681], [-7.708, -5.781, 0.681], [-9.634, -5.781, 2.044], [-5.781, -5.781, 2.044], [-5.781, -1.927, 2.044], [-1.927, -1.927, 2.044], [-1.927, -3.854, 3.406], [-5.781, -3.854, 3.406], [-5.781, 0.0, 3.406], [-1.927, 0.0, 3.406], [-7.708, -7.708, 4.769], [-3.854, -7.708, 4.769], [-3.854, -3.854, 4.769], [-7.708, -3.854, 4.769], [-7.728, -5.793, 6.139], [-3.85, -5.788, 6.136], [-3.834, -1.921, 6.136], [-7.712, -1.917, 6.128], [-5.773, -1.91, 7.454], [-5.784, -5.793, 7.465], [-9.648, -5.822, 7.522], [-1.91, -1.884, 7.516], [-5.833, -3.841, 8.81], [-9.516, -3.853, 8.899], [-5.864, -7.662, 8.93], [-5.786, -0.072, 8.975], [-3.841, -3.618, 9.96], [-7.785, -0.428, 10.204], [-7.587, -3.394, 10.588], [-3.866, -0.42, 10.649], [-9.89, -5.783, 10.803], [-5.286, -5.721, 10.91], [-4.28, -2.874, 12.23], [-1.65, -1.696, 12.021], [-7.58, -5.726, 12.223], [-11.29, -7.394, 12.652], [-8.717, -3.738, 13.337], [-6.11, -7.334, 13.482], [-5.966, -1.565, 13.494], [-3.503, -4.99, 13.466], [-3.337, -2.506, 14.868], [-9.033, -6.562, 14.497], [-6.15, -4.369, 14.475], [-0.478, -1.206, 15.068], [-2.958, 0.085, 15.951], [-8.842, -3.811, 15.909], [-5.477, -1.324, 16.091], [-3.452, -5.287, 15.979], [-7.158, -5.284, 17.042], [-1.606, -1.204, 17.742], [-5.007, -3.703, 17.166], [-7.123, 0.285, 17.367], [-2.374, -4.026, 18.317], [-4.212, -0.163, 18.37], [-5.288, -6.202, 19.123], [-7.113, -2.598, 18.49]]}, "structure_relaxed_in_r2scan": {"lattice_angstrom": [[-7.707, 0.0, 0.0], [-3.854, -7.707, 0.0], [-0.059, -3.275, 33.724]], "species": ["Ga", "Ga", "Ga", "Ga", "Ga", "Ga", "Mg", "Mg", "Mg", "Ga", "Ga", "Mg", "P", "P", "Mg", "Ga", "Ga", "Ga", "Ga", "P", "P", "P", "P", "Ga", "Ga", "Ga", "Ga", "P", "P", "P", "P", "Ga", "Ga", "Ga", "Ga", "P", "P", "P", "P", "Ga", "Ga", "Ga", "Ga", "P", "P", "P", "P", "Ga", "Ga", "Ga", "Ga", "P", "P", "P", "P", "Ga", "Ga", "Ga", "Ga", "P", "P", "P", "P", "Ga", "Ga", "Ga", "Ga", "P", "P", "P", "P", "Ga", "Ga", "Mg", "Mg", "Mg", "Mg", "Ga", "Ga", "Ga", "Ga", "Ga", "Ga", "Ga", "Ga", "Mg", "Mg", "Mg", "Mg", "Ga", "Ga", "Ga", "Ga", "Ga", "Ga", "Ga", "Ga", "Mg", "Mg", "Mg", "Mg"], "cartesian_positions_angstrom": [[-7.756, -2.048, -14.157], [-2.282, -3.5, -14.0], [-4.392, -0.367, -13.922], [-6.307, -6.309, -13.561], [-8.999, -5.736, -13.169], [-4.016, -3.624, -12.06], [-1.971, -1.299, -12.266], [-6.711, -0.498, -12.157], [-6.995, -3.904, -12.103], [-10.284, -5.692, -11.068], [-5.063, -6.131, -11.274], [-7.804, -7.014, -11.091], [-7.716, -2.125, -10.366], [-3.849, -1.809, -10.282], [-3.897, -4.249, -9.3], [-5.884, -1.825, -8.916], [-6.399, -5.801, -8.971], [-9.075, -5.772, -8.859], [-1.853, -1.875, -8.892], [-5.813, -3.847, -7.556], [-9.628, -7.664, -7.497], [-9.607, -3.838, -7.5], [-5.788, -7.656, -7.537], [-7.717, 0.022, -6.16], [-3.844, -0.028, -6.146], [-7.704, -3.843, -6.089], [-3.864, -3.862, -6.114], [-3.854, -5.781, -4.769], [-7.708, -5.781, -4.769], [-7.708, -1.927, -4.769], [-3.854, -1.927, -4.769], [-5.781, -1.927, -3.406], [-1.927, -1.927, -3.406], [-5.781, -5.781, -3.406], [-9.634, -5.781, -3.406], [-5.781, 0.0, -2.044], [-1.927, 0.0, -2.044], [-5.781, -3.854, -2.044], [-1.927, -3.854, -2.044], [-3.854, -3.854, -0.681], [-7.708, -3.854, -0.681], [-7.708, 0.0, -0.681], [-3.854, 0.0, -0.681], [-3.854, -1.927, 0.681], [-7.708, -1.927, 0.681], [-3.854, -5.781, 0.681], [-7.708, -5.781, 0.681], [-9.634, -5.781, 2.044], [-5.781, -5.781, 2.044], [-5.781, -1.927, 2.044], [-1.927, -1.927, 2.044], [-1.927, -3.854, 3.406], [-5.781, -3.854, 3.406], [-5.781, 0.0, 3.406], [-1.927, 0.0, 3.406], [-7.708, -7.708, 4.769], [-3.854, -7.708, 4.769], [-3.854, -3.854, 4.769], [-7.708, -3.854, 4.769], [-7.751, -5.79, 6.127], [-3.882, -5.788, 6.145], [-3.855, -1.927, 6.12], [-7.738, -1.912, 6.122], [-5.793, -1.898, 7.448], [-5.833, -5.804, 7.491], [-9.671, -5.816, 7.525], [-1.949, -1.892, 7.518], [-5.922, -3.83, 8.797], [-9.616, -3.858, 8.888], [-5.913, -7.689, 8.951], [-5.764, -0.053, 8.942], [-3.95, -3.609, 9.965], [-7.782, -0.388, 10.149], [-7.723, -3.347, 10.532], [-3.921, -0.371, 10.734], [-10.004, -5.741, 10.872], [-5.412, -5.727, 10.897], [-4.026, -2.85, 12.281], [-1.72, -1.659, 12.287], [-7.706, -5.609, 12.258], [-11.244, -7.555, 12.567], [-7.979, -3.353, 13.375], [-6.068, -7.093, 13.473], [-5.908, -1.759, 13.538], [-3.786, -5.234, 13.511], [-3.184, -2.602, 14.891], [-9.103, -6.695, 14.33], [-6.03, -4.505, 14.769], [-0.388, -1.027, 15.104], [-2.941, 0.13, 15.914], [-8.729, -3.975, 15.783], [-5.299, -1.336, 16.082], [-3.288, -5.336, 15.967], [-7.062, -5.282, 17.145], [-1.478, -1.222, 17.704], [-4.834, -3.76, 17.231], [-6.982, 0.218, 17.384], [-2.177, -4.042, 18.271], [-4.059, -0.174, 18.354], [-5.169, -6.273, 19.151], [-6.972, -2.612, 18.538]]}}], "notes_on_the_results": {"notes": ["the search could add or remove atoms at the chemical potentials given, as if from a reservoir, and the interface energy includes what that gained; had the two crystals been their only source, with pure elements left over, the same cells would give 0.73 J/m², or less if those elements reacted in turn"]}, "run_times": ["structure search with the learned potential PET-MAD, 2 runs (101 to 225 atoms): 642 to 765 s each on 16 vCPUs (AMD EPYC).", "r²SCAN relaxation in our DFT code (225 atoms): 168 s on 60 vCPUs (Intel Xeon).", "r²SCAN single point in our DFT code (225 atoms): 380 s on 60 vCPUs (AMD EPYC).", "r²SCAN relaxation in our DFT code (101 atoms): 116 s on 16 vCPUs (AMD EPYC).", "r²SCAN single point in our DFT code (101 atoms): 135 s on 16 vCPUs (AMD EPYC)."]}